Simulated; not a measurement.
{"formula": "Zr10Sn3Sb3", "space_group": "P-62m", "property": "orbital make-up of the electronic states", "method": {"name": "r²SCAN, with Löwdin's projections of the states", "program": "our DFT code", "known_error": "In our tests on 61 crystals, our DFT code and VASP agreed within 0.05 eV on a centre and 1 point on a share nine times in ten, but another choice of orbitals often changes a share by 10 to 60% of itself, and typically moves a centre by 0.1 eV, or by 0.3 for an early metal's d and 0.7 for a metal's p."}, "notes": ["Our DFT code projects the states on free atoms' orbitals, made orthogonal by Löwdin's method, and our own script averages over energy, so counts and shares are approximate.", "A shell's centre is the mean energy of the middle 80% of its filled states, over all its element's atoms, and its marks are the means around their 10% and 90% points. Its count includes its share of the bonds, so a formally empty shell has one too.", "Energies are from the Fermi level, and states are counted down to −17 eV. A shell may have gaps between its marks, so its centre is a mean and needn't be a level. Weight in a distant band can pull a mark far out, and the centre too.", "Densities of states are of both spins, and are converged to about 5%, except beside narrow peaks and in dips. Those at the Fermi level are averaged over about 0.1 eV, so beside a steep edge they take in its tail.", "The rest of the states lies in shells that aren't named, such as most elements' outer s, or in no orbital, as between the atoms. Most metals' empty p shells aren't projected on, so their neighbours' counts and shares take in part of that weight.", "These states are calculated without spin–orbit coupling, which would split Sb 5p and Sn 5p."], "values": {"filled_shells": {"Zr 4d": {"electrons_per_atom": 3.2, "centre_eV": -1.98, "lower_mark_eV": -5.4, "upper_mark_eV": -0.5}, "Sn 5s": {"electrons_per_atom": 1.3, "centre_eV": -8.22, "lower_mark_eV": -8.9, "upper_mark_eV": -5.8}, "Sn 5p": {"electrons_per_atom": 3.0, "centre_eV": -2.95, "lower_mark_eV": -5.0, "upper_mark_eV": -1.7}, "Sb 5s": {"electrons_per_atom": 1.4, "centre_eV": -10.59, "lower_mark_eV": -11.1, "upper_mark_eV": -8.0}, "Sb 5p": {"electrons_per_atom": 3.6, "centre_eV": -3.93, "lower_mark_eV": -5.4, "upper_mark_eV": -2.1}}, "states_at_the_fermi_level_per_eV_per_atom": 0.61, "mean_states_per_eV_per_atom_in_ranges_from_the_fermi_level": {"−1.5 to 0 eV": 0.71, "−0.3 to 0 eV": 0.51, "0 to 0.3 eV": 1.06, "0 to 1.5 eV": 0.74}, "shares_at_the_fermi_level_percent": {"Zr 4d": 89, "Sn 5p": 2, "Sb 5p": 2, "the rest": 7}, "states_at_the_fermi_level_per_eV_per_atom_of_its_element": {"Zr 4d": 0.86, "Sn 5s": 0.01, "Sn 5p": 0.07, "Sb 5s": 0.012, "Sb 5p": 0.061}}, "structure": {"cell": {"a": 8.508, "c": 5.778}, "sites": [["Zr", "3f", 0.2536, 0, 0], ["Zr", "3g", 0.7503, 0, 0.5], ["Zr", "4h", "1/3", "2/3", 0.2492], ["Sn", "3f", 0.6125, 0, 0], ["Sb", "3g", 0.3897, 0, 0.5]], "relaxed_in": "r²SCAN", "starting_structure": "a calculated one from the Alexandria database"}, "ground_state": {"method": "r²SCAN", "program": "our DFT code", "energy_above_hull_meV_per_atom": 10, "magnetic_order": "none"}, "notes_on_the_results": {"notes": ["Within 1.5 eV of the Fermi level the density of states, per eV and atom and averaged over about 0.1 eV, is highest (1.33) at −1.30 eV. It stays above half of that from −1.58 to −0.88 eV, which reaches beyond those 1.5 eV. Within 1.5 eV of the Fermi level it is lowest (0.45) at −0.40 eV."]}, "run_times": {"this_property": ["Our DFT code, r²SCAN single point with density of states (16 atoms, 150 k-points, 972-point k-mesh for the density of states): 68 s on 16 vCPUs (AMD EPYC)."]}}